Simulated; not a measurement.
{"formula": "SrHfAs2", "space_group": "R-3m", "property": "plasma frequency and Fermi velocity", "method": {"name": "r²SCAN", "program": "The DFT code and BoltzTraP2 26.3.1", "known_error": "In our tests on 28 metals, its plasma frequencies missed the measured ones by 13% in the median and were mostly too high, most of all in the magnets Fe and FeSn, at 1.7 and 2.6 times the measured."}, "notes": ["BoltzTraP2 interpolated the bands from 213 irreducible k-points. The sums over the Fermi surface are at 300 K, without spin–orbit coupling. The plasma frequency is Drude's, unscreened. All electrons are taken to have one mean free path λ, which isn't calculated. Correlations that make electrons heavier are left out."], "values": {"plasma_frequency_eV": 1.72, "rms_fermi_velocity_1e5_m_per_s": 5.38, "resistivity_times_mean_free_path_1e-16_ohm_m2": 91.1, "lowest_plasma_frequency_eV": 1.44, "highest_plasma_frequency_eV": 1.84, "resistivity_times_mean_free_path_along_best_axis_1e-16_ohm_m2": 81.6, "resistivity_times_mean_free_path_along_worst_axis_1e-16_ohm_m2": 119}, "structure": {"cell": {"a": 4.019, "c": 21.134}, "sites": [["Sr", "3a", 0, 0, 0], ["Hf", "3b", 0, 0, 0.5], ["As", "6c", 0, 0, 0.2368]], "relaxed_in": "r²SCAN", "starting_structure": "a calculated one from the Alexandria database"}, "ground_state": {"method": "r²SCAN", "program": "dft", "energy_above_hull_meV_per_atom": 0, "magnetic_order": "none"}, "notes_on_the_results": {"notes": ["The plasma frequency is 1.84 eV in the ab plane and 1.44 along c, with a root mean square of 1.72. On their own k-mesh, these sums have 0.096 states per eV and atom at the Fermi level.", "The resistivity times λ is 81.6 × 10⁻¹⁶ Ω m² in the ab plane and 119 along c, with a harmonic mean of 91.1."]}, "run_times": {"this_property": ["r²SCAN single point with band energies, 3 runs (4 atoms, 500 k-points): from 14 s (bands at 98 k-points) to 19 s (bands at 320 k-points) on 4 vCPUs (AMD EPYC), summing to 49 s.", "BoltzTraP2, band interpolation and Boltzmann transport, 2 runs (4 atoms, 4 bands): 5 s (98 irreducible k-points) and 5 s (213 irreducible k-points) on 4 vCPUs (AMD EPYC).", "Together these used 3.9 vCPU-minutes."]}}